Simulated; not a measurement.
{"series": "Core levels of the products of the adsorption of fluorinating gases on bare anatase TiO₂(101)", "what_changes": "the gas", "about": "These values are gathered from the members' own records, and the series may have further members that aren't given here. A pair of members is compared in the methods that have both. The methods disagree on it if two put it in opposite orders, each by more than any stated margin, and it's otherwise too close to tell if one is within that margin. Signs are counted likewise. A percentage is null where the mean size is within the margin. Agreement between methods doesn't show that they're right.", "quantities": [{"quantity": "F 1s binding energy from the clean face's vacuum level, in eV", "methods_and_checks": ["Plane-wave PAW DFT in VASP 6.6.1, as the difference of total energies with and without a core hole, corrected on a surface for the hole's periodic images. Each functional takes the same structure, which r²SCAN+rVV10 in our DFT code relaxed, mostly from a learned potential's proposal. Each element's binding energies are tied to one measured line, so the functionals' agreement on their size shows little, and it's their changes between members that test them. The runs have a frozen core, and on our test molecules r²SCAN's 2p shifts of Al, Si, P and S were on average 6 to 7% larger than all-electron PySCF's, by up to 0.6 eV, and some metals' were off by as large a share or more. A small shift whose initial- and final-state parts nearly cancel can be off by a larger one. A member with unlike atoms of an element gives the sort that its note names. Unless the quantity names an element, that atom can be of another element from one member to the next, as the one that binds comes first. Outside metals each face has its own zero, its vacuum level, so a change of binding energy between faces includes that of their potentials, and spectra wouldn't show it as it stands. Members can differ in their site and coverage, and their own records have the known errors."], "members": [{"member": "F2", "note": "1s of F, bonded to 2 Ti of the surface; its sort is unchecked against measurements", "r²SCAN": 690.24, "HSE06": 690.28, "PBEsol": 690.18}, {"member": "NF3", "note": "1s of F, bonded to 2 Ti of the surface; its sort is unchecked against measurements", "r²SCAN": 690.53, "HSE06": 690.57, "PBEsol": 690.44}, {"member": "ClF3", "note": "1s of F, bonded to Ti of the surface; its sort is unchecked against measurements", "r²SCAN": 689.38, "HSE06": 689.39, "PBEsol": 689.4}, {"member": "XeF2", "note": "1s of F, bonded to Ti of the surface; the mean of 1 at 689.29 and 1 at 689.72 in r²SCAN; its sort is unchecked against measurements", "r²SCAN": 689.5, "HSE06": 689.49, "PBEsol": 689.51}], "agreement": {"margin": 0.1, "all methods": {"on_each_member's_sign": {"agree": 4, "disagree": 0}, "on_each_pair's_order": {"agree": 5, "disagree": 0, "too_close_to_tell": 1}}, "HSE06 against r²SCAN": {"on_each_member's_sign": {"agree": 4, "disagree": 0}, "on_each_pair's_order": {"agree": 5, "disagree": 0, "too_close_to_tell": 1}, "mean_difference": 0.02, "mean_absolute_difference_as_percent_of_the_mean_size": 0.0, "mean_absolute_difference_in_changes_between_members_as_percent_of_their_mean_size": 4.3}, "PBEsol against r²SCAN": {"on_each_member's_sign": {"agree": 4, "disagree": 0}, "on_each_pair's_order": {"agree": 6, "disagree": 0}, "mean_difference": -0.03, "mean_absolute_difference_as_percent_of_the_mean_size": 0.0, "mean_absolute_difference_in_changes_between_members_as_percent_of_their_mean_size": 9.5}}}, {"quantity": "shift of the named atom's line from the free molecule's, in eV", "methods_and_checks": ["Plane-wave PAW DFT in VASP 6.6.1, as the difference of total energies with and without a core hole, corrected on a surface for the hole's periodic images. Each functional takes the same structure, which r²SCAN+rVV10 in our DFT code relaxed, mostly from a learned potential's proposal. Each element's binding energies are tied to one measured line, so the functionals' agreement on their size shows little, and it's their changes between members that test them. The runs have a frozen core, and on our test molecules r²SCAN's 2p shifts of Al, Si, P and S were on average 6 to 7% larger than all-electron PySCF's, by up to 0.6 eV, and some metals' were off by as large a share or more. A small shift whose initial- and final-state parts nearly cancel can be off by a larger one. A member with unlike atoms of an element gives the sort that its note names. Unless the quantity names an element, that atom can be of another element from one member to the next, as the one that binds comes first. Outside metals each face has its own zero, its vacuum level, so a change of binding energy between faces includes that of their potentials, and spectra wouldn't show it as it stands. Members can differ in their site and coverage, and their own records have the known errors."], "members": [{"member": "F2", "note": "1s of F, bonded to 2 Ti of the surface; counted from free F2's F bonded to F; its sort is unchecked against measurements", "r²SCAN": -6.5, "HSE06": -6.45, "PBEsol": -6.67}, {"member": "NF3", "note": "1s of F, bonded to 2 Ti of the surface; counted from free NF3's F bonded to N; its sort is unchecked against measurements", "r²SCAN": -4.27, "HSE06": -4.28, "PBEsol": -4.33}, {"member": "ClF3", "note": "2p3/2 of Cl in ClF2, bonded to 2 F, and to O of the surface; counted from free ClF3's Cl bonded to 3 F; its own record has a doubt; its sort is unchecked against measurements. Its energy was slow to settle, probably as electrons drifted into a level that the hole pulls down, so every functional's value may include some or all of that transfer. Its values, but for PBEsol's, are from a second start, which stops sooner, with less transfer of electrons, and where a transfer is real the first may be the better.", "r²SCAN": -3.13, "HSE06": -2.91, "PBEsol": -3.23}, {"member": "XeF2", "note": "1s of F, bonded to Ti of the surface; the mean of 1 at -2.06 and 1 at -1.63 in r²SCAN; counted from free XeF2's F bonded to Xe; its sort is unchecked against measurements", "r²SCAN": -1.84, "HSE06": -1.73, "PBEsol": -1.95}], "agreement": {"margin": 0.1, "all methods": {"on_each_member's_sign": {"agree": 4, "disagree": 0}, "on_each_pair's_order": {"agree": 6, "disagree": 0}}, "HSE06 against r²SCAN": {"on_each_member's_sign": {"agree": 4, "disagree": 0}, "on_each_pair's_order": {"agree": 6, "disagree": 0}, "mean_difference": 0.0925, "mean_absolute_difference_as_percent_of_the_mean_size": 2.5, "mean_absolute_difference_in_changes_between_members_as_percent_of_their_mean_size": 5.0}, "PBEsol against r²SCAN": {"on_each_member's_sign": {"agree": 4, "disagree": 0}, "on_each_pair's_order": {"agree": 6, "disagree": 0}, "mean_absolute_difference_as_percent_of_the_mean_size": 2.8, "mean_absolute_difference_in_changes_between_members_as_percent_of_their_mean_size": 2.2}}}, {"quantity": "shift from the substrate's own line, of a surface atom that the species has changed, in eV", "methods_and_checks": ["Plane-wave PAW DFT in VASP 6.6.1, as the difference of total energies with and without a core hole, corrected on a surface for the hole's periodic images. Each functional takes the same structure, which r²SCAN+rVV10 in our DFT code relaxed, mostly from a learned potential's proposal. Each element's binding energies are tied to one measured line, so the functionals' agreement on their size shows little, and it's their changes between members that test them. The runs have a frozen core, and on our test molecules r²SCAN's 2p shifts of Al, Si, P and S were on average 6 to 7% larger than all-electron PySCF's, by up to 0.6 eV, and some metals' were off by as large a share or more. A small shift whose initial- and final-state parts nearly cancel can be off by a larger one. A member with unlike atoms of an element gives the sort that its note names. Unless the quantity names an element, that atom can be of another element from one member to the next, as the one that binds comes first. Outside metals each face has its own zero, its vacuum level, so a change of binding energy between faces includes that of their potentials, and spectra wouldn't show it as it stands. Members can differ in their site and coverage, and their own records have the known errors."], "members": [{"member": "F2", "note": "2p3/2 of surface Ti bonded to 4 O, and to 2 F of the species; its own record has a doubt; its sort is unchecked against measurements. Its energy was slow to settle, probably as electrons drifted into a level that the hole pulls down, so every functional's value may include some or all of that transfer.", "HSE06": 0.65, "PBEsol": 0.57}, {"member": "NF3", "note": "2p3/2 of surface Ti bonded to 5 O, and to F of the species; its sort is unchecked against measurements", "r²SCAN": 0.27, "HSE06": 0.27, "PBEsol": 0.27}, {"member": "ClF3", "note": "2p3/2 of surface Ti bonded to 5 O, and to F of the species; its own record has a doubt; its sort is unchecked against measurements. Its energy was slow to settle, probably as electrons drifted into a level that the hole pulls down, so every functional's value may include some or all of that transfer.", "HSE06": 0.39, "PBEsol": 0.3}, {"member": "XeF2", "note": "2p3/2 of surface Ti bonded to 5 O, and to F of the species; its own record has a doubt; its sort is unchecked against measurements. Its energy was slow to settle, probably as electrons drifted into a level that the hole pulls down, so every functional's value may include some or all of that transfer.", "HSE06": 0.06, "PBEsol": 0.14}]}]}